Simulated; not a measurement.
{"formula": "CaCo2Ga", "space_group": "R-3m", "property": "magnetocrystalline anisotropy and orbital moments", "method": {"name": "r²SCAN with spin–orbit coupling, in the projected form, by second variation, summed by tetrahedra", "program": "dft", "known_error": "On 20 ferromagnetic metals in our tests, given their measured structures and orders, it had the measured easy direction for 16 and the anisotropy constant within a factor of two for 10, but another order can reverse its sign. r²SCAN has no unique form for spins that can tilt. On 60 random magnets with small cells, in the DFT code but with smearing, older PAW data and coarser k-meshes, the spin–orbit part in its multicollinear form, which we trust less, differed from the projected form's by a median of 21%, and had the other sign for 6. In the projected form, second variation came within 10% of self-consistent runs for 56 of the 58 of those that had both."}, "notes": ["The anisotropy is for 0 K, and includes the dipolar energy. We haven't tested the orbital moments against measurements.", "The remaining notes are on the crystal's structure and ground state.", "r²SCAN puts the magnetic metals Cr, Fe and Co too low in energy beside many of their compounds, so one that has been made can seem unstable, most of all where that element is among its competing phases.", "r²SCAN can give a metal moments that are too large, or that the real one lacks, and can choose the wrong order."], "caution": "The crystal's structure or ground state is in some doubt; see the notes after the results.", "values": {"anisotropy_constant_MJ_per_m3": 0.03, "anisotropy_energy_meV_per_magnetic_atom": 0.007, "easy_axis": "c", "direction_is_clear_of_the_k_point_error": true, "orbital_moments_μB": {"spins along c": {"Co": 0.067, "Ga": -0.004}, "spins along a": {"Co": 0.066, "Ga": 0.005}}}, "structure": {"cell": {"a": 4.132, "c": 15.286}, "sites": [["Ca", "3a", 0, 0, 0], ["Co", "6c", 0, 0, 0.1794], ["Ga", "3b", 0, 0, 0.5]], "relaxed_in": "r²SCAN", "starting_structure": "a calculated one from the Alexandria database"}, "ground_state": {"method": "r²SCAN", "program": "dft", "energy_above_hull_meV_per_atom": 101, "magnetic_order": "antiferromagnetic", "kind_of_order_is_decided_in_this_method": false}, "notes_on_the_results": {"notes": ["In the calculated order, spins are parallel out to 4.79 Å, and opposed in all of the Co–Co pairs at 5.28 Å and in all at 5.49 Å. The real crystal's pattern can be another.", "Spin–orbit coupling is added to the collinear state by second variation. In r²SCAN the spin moments within atomic spheres are Co ±1.66, Ga ±0.04 μB.", "The easy axis is c. Spins at right angles to it, along a, cost 0.0070 meV per magnetic atom more, so K = 0.0296 MJ/m³, to within about 0.0089 from the k-points and how they are summed.", "In meV per magnetic atom, the energy along a less that along c is made of +0.053 from spin–orbit coupling in second variation with smearing, −0.004 from removing the smearing and −0.042 from the dipolar fields between the atoms (without a sample's shape). Half the change in each element's spin–orbit energy is Ca −0.004, Co +0.051, Ga +0.004. That splits what two elements cause together equally between them, and would add up to the first part if second order were exact.", "Orbital moments are means over a site's atoms, projected on orthogonalised (Löwdin) atomic orbitals, in second variation, and positive where parallel to the atom's spin.", "The dipolar part is summed over the spin density of the run without spin–orbit coupling. It leaves out each atom's field on itself, taking an atom to be all the points that lie nearest to it. With touching spheres as the atoms, it would be −0.044 meV per magnetic atom, in place of −0.042.", "In its projected form, r²SCAN sees the spin density only along the direction that is being tested, so a tilt of the spins away from that direction has no exchange field.", "The finest k-mesh has 3,136 points. The directions' energies are summed on it by tetrahedra, which have no smearing but converge more slowly with the k-mesh. The density, the spin and orbital moments and the elements' shares have a Gaussian smearing of 0.1 eV. The PAW data and the cutoff, of 561 eV, are the defaults of the DFT code.", "The remaining notes are on the crystal's structure and ground state.", "The magnetic order is undecided, since the lowest states are too close to rank with confidence."]}, "run_times": {"this_property": ["r²SCAN single point (8 atoms, 392 k-points, spin-polarised): 11 s on 4 vCPUs (Intel Xeon).", "NumPy and SciPy, dipolar sum over the spin density: 3 s on 4 vCPUs (Intel Xeon).", "r²SCAN single point with force-theorem magnetic anisotropy, continued from the converged state, 2 runs (8 atoms, 392 k-points, spin-polarised): 38 s and 2.2 min (3,136-point k-mesh for the non-self-consistent bands) on 4 vCPUs (Intel Xeon).", "Together these used 12 vCPU-minutes."]}}